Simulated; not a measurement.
{"formula": "Cu2CdGeTe3S", "space_group": "Cm", "property": "point defect", "of": {"defect": "Te vacancy", "site": ["Te", "2a", 0.6253, 0, 0.1921]}, "method": {"name": "r²SCAN+rVV10 supercell at one k-point, searched from several starting structures in PBEsol, corrected for its size, and set against HSE06's band edges", "program": "VASP 6.6.1, with our DFT code for the band edges and the permittivity, and pydefect 0.10.1 for the correction", "known_error": "Seven anion vacancies' levels were 0.6 eV from measured ones on average; formation energies were 0.5 eV off for Schottky and Frenkel pairs, nearly all in halides, and a like calculation of neutral oxygen vacancies was 0.8 eV off."}, "notes": ["The remaining notes are on the crystal's structure and ground state.", "The ground state's two gaps alone don't show whether spin–orbit coupling has inverted the bands.", "r²SCAN+rVV10 puts Cu's and Ag's filled d levels too high, so such a compound's gap is typically 0.6 to 1.1 eV too narrow, and can close."], "caution": "Some of these results are doubtful; see the notes after them.", "structure": {"cell": {"a": 8.445, "b": 8.477, "c": 7.086, "beta": 125.56}, "sites": [["Cu", "4b", 0, 0.2242, 0], ["Cd", "2a", 0.4713, 0, 0.4572], ["Ge", "2a", 0.0076, 0, 0.4664], ["Te", "2a", 0.6253, 0, 0.1921], ["Te", "4b", 0.1309, 0.2377, 0.7524], ["S", "2a", 0.0962, 0, 0.2144]], "relaxed_in": "r²SCAN+rVV10", "starting_structure": "a calculated one from the Open Quantum Materials Database"}, "values": {"host_band_gap_eV": 0.76, "stable_charges": [0], "further_charges_may_be_stable": true, "transition_levels": [], "formation_energy_with_fermi_level_at_valence_band_top_eV": {"0": 1.7}, "formation_energy_with_fermi_level_in_mid_gap_eV": 1.7, "growth_for_these_energies": {"favours_the_defect": "most", "chemical_potentials_from_elements_at_0_K_eV": {"Te": -0.14}, "in_equilibrium_with": ["the phases into which the crystal would decompose, in its place", "elemental Ge", "solid GeTe from Alexandria"]}, "opposite_growth": {"chemical_potentials_from_elements_at_0_K_eV": {"Te": 0.0}, "in_equilibrium_with": ["the phases into which the crystal would decompose, in its place", "elemental Te"], "adds_to_formation_energy_eV": 0.14}}, "ground_state": {"method": "r²SCAN+rVV10", "program": "our DFT code", "energy_above_hull_meV_per_atom": 34, "magnetic_order": "none"}, "notes_on_the_results": {"notes": ["Charges from +2 to 0 were calculated, in a supercell of 48 atoms whose images lie 11.0 Å apart. There, at one mean-value k-point, away from Γ, VASP relaxed seven defect structures with PBEsol, and then, with r²SCAN+rVV10, the best at each charge that the defect held. A relaxation stops, often at its first step in the second functional, once it is predicted to gain under 4 meV more in the first or 8 meV in the second, and that gain is counted. One that runs out of steps may have up to 50 meV left. The size correction (after Kumagai and Oba) uses a static permittivity of 12.4 to 13.9 by axis, from our DFT code's perturbation theory with r²SCAN. That functional gives this crystal a direct gap of only 0.28 eV, so the permittivity is a rough one, from a coarse k-mesh that avoids the points of high symmetry. Of two sites it is on the one that is lowest at a charge of +2, by 0.02 eV in PBEsol. Its other charges were started only there, and on another site its levels may differ.", "Aligned by the mean electrostatic potential, HSE06's valence-band top lies 0.43 eV below r²SCAN+rVV10's, and its conduction-band bottom 0.12 eV above r²SCAN+rVV10's, whose gap is 0.21 eV with the supercell's settings. These values leave out spin–orbit coupling, which narrows the ground state's gap by 0.08 eV. Unless it is said below, a deep level stays put while those edges move, so its depth changes by that edge's shift.", "The defect is neutral at every Fermi level, with no level in the gap.", "At a charge of 0, its 2 nearest Cu (at first 2.60 Å away) move about 0.6 Å outwards, its nearest Ge (at first 2.63 Å away) moves about 0.55 Å inwards, and its nearest Cd (at first 2.84 Å away) moves about 0.55 Å outwards.", "These energies put the crystal 34 meV per atom above its competing phases of other formulas, so it is taken as level with them, which narrows the chemical potentials' range or fixes them.", "No run was made at a negative charge, since the search stops where PBEsol shows no level of the defect's own for more electrons, so such a state isn't ruled out."]}, "run_times": {"this_property": ["Our DFT code, r²SCAN single point, 2 runs (8 atoms): 8 s (48 k-points) and 20 s (200 k-points) on 4 vCPUs (AMD EPYC).", "Our DFT code, r²SCAN single point with band energies (8 atoms, 120 k-points, bands at 172 k-points): 15 s on 16 vCPUs (AMD EPYC).", "Our DFT code, r²SCAN single point with band energies, 2 runs (8 atoms): 13 s (120 k-points, bands at 10 k-points) and 16 s (100 k-points, bands at 4 k-points) on 4 vCPUs.", "Our DFT code, HSE06 single point with band energies, 2 runs (8 atoms, 75 k-points): 62 s (bands at 3 k-points) and 2.4 min (bands at 5 k-points) on 16 vCPUs.", "Our DFT code, HSE06 single point (8 atoms, 75 k-points): 70 s on 16 vCPUs (AMD EPYC).", "Our DFT code, r²SCAN DFPT permittivity and Born charges with their ground state (8 atoms, 45 k-points): 10 min on 4 vCPUs (Intel Xeon 6975P-C).", "Our DFT code, r²SCAN DFPT Γ-point phonons with their ground state (8 atoms, 45 k-points): 47 min on 4 vCPUs (Intel Xeon 6975P-C).", "pydefect, finite-size charge corrections, 4 runs: 2 to 3 s each on 4 vCPUs (AMD EPYC), summing to 11 s.", "Its runs, timed or not, include those on the perfect crystal, and any on an element, but not those behind its hull of competing phases."]}}